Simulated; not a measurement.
{"material": "amorphous SiO₂/largely crystalline HfO₂ with an oxide layer of Ag, at 10.9×10¹⁴ cations/cm²", "family": "thinner and thicker dipole layers between amorphous silica and largely crystalline hafnia", "design": {"dopant": "Ag", "codopant": null, "share": 50, "cations": 12}, "added_cations_1e14_per_cm2": {"Ag": 10.88}, "method": "Learned potentials made this structure. NEP89 quenched the two films, and PET-MAD relaxed them, and then, with every mass set to 25 u, melted the middle of the stack at 5000 K, held it at 3200 K for 4.5 ps, cooled it to 1400 K in 9 ps and then to 100 K, and relaxed it. r²SCAN at 500 eV (PAW, Γ point, dipole correction) then relaxed it for up to 12 steps, towards 0.12 eV/Å. Atoms tagged 0 stayed where the potentials put them, and those tagged 2 moved as one body. The undoped stacks' and crystalline oxides' values were calculated beforehand in the DFT code, with the same PAW files. A threshold shift is the vacuum step of a blank, which is the same stack with a layer of HfO₂, less this stack's. The blank's layer has as many cations as this one. What HSE06 adds to the blank is taken from a blank with eight. No cell was tested for whether bonds still join the silica to the hafnia.", "check_against_measurements": "At this dose the method failed its check. With La, Al and Y, mean shifts from the blank were 0.37 V off, where predicting no shift gives 0.29, though the three came out in the measured order. From the stack with no layer, which wasn't the check's zero, they were 0.20 V off. The measured values were interpolated or scaled from other doses, and the other elements and quantities are unchecked at this one. No measured shift was compared for Ag.", "limits": "There is no silicon channel, gate metal or fixed charge, and the layer was put at the interface by hand. The potentials have no explicit long-range electrostatics. PET-MAD's energies favour large dipoles more than r²SCAN's do, so it probably exaggerates differences between layers. The slab's free faces can set its gap. The melt's height is fixed by an assumed volume for each oxide, which the added thickness mostly repeats.", "note": "This is one small glass. Its step scatters from glass to glass by 0.6 to 1.2 V, depending on the layer, so only the mean of many is a prediction. A state's shares are as the DFT code divides it among the atoms, and another division would give other shares.", "zero_of_the_shifts": "The blank only adds HfO₂ to HfO₂, which should shift nothing, yet its vacuum step lies 0.41 ± 0.05 V from that of the stack with no layer, for an unknown cause. So the zero of these shifts is unsure by about that much, and those from the blank were mostly more negative than the measured ones.", "threshold_shift_of_all_cells_V": {"mean": -1.134, "standard_error": 0.082, "cells": 111, "mean_from_the_stack_with_no_layer": -0.73}, "r2SCAN": {"vacuum_step_hafnia_less_silica_eV": 0.701, "slab_gap_eV": 1.282, "highest_filled_state_shares": {"Si": 0.0, "O": 0.58, "Hf": 0.04, "Ag": 0.38}, "lowest_empty_state_shares": {"Si": 0.01, "O": 0.36, "Hf": 0.05, "Ag": 0.58}, "threshold_shift_V": -2.325, "largest_force_left_eV_per_angstrom": 0.113, "dopants": {"Ag": {"effective_coordination_number": 3.29, "oxygen_bond_angstrom": 2.342, "share_of_its_oxygens_on_Si": 0.38, "share_of_its_oxygens_on_Hf": 0.76}}, "Si_O_Si_bridges": 42, "oxygens_on_one_Si": 12, "O_O_bonds": 0}, "structure_from_the_learned_potentials": {"cell_angstrom": [10.5, 10.5, 29.0], "elements": "Si Si O O O O Si Si O Si Si Si O O Si O O O O O Si Si Si O Si Si O O Si Si O Si O O O O O Si Si O O O O O O O O O O O Si O Si O O O Si O O O Si O O O O O O O O Si Si O O O O O Hf Hf Hf O O O Hf O O O O O Hf O Hf O Hf O O O O Hf O O Hf O Hf Hf Hf O O Hf Hf O Hf O O O O O Hf O O O O O Hf Hf Hf O Hf O Hf O O O O O O Hf O O O O O Hf O Hf Ag O O Ag Ag Ag O Ag Ag Ag Ag O Ag Ag Ag O Ag O", "tags": "111011101000100000101010100111110001000011100110010010100101111001100101112111111212122221212121122212221112112222121112212121122211112222221121111111111111111111", "positions_angstrom": [[1.551, 1.627, 10.789], [7.981, 1.154, 9.08], [1.651, 5.632, 9.399], [2.651, 1.291, 7.128], [4.298, 9.188, 13.811], [8.173, 9.395, 12.513], [4.709, 9.262, 12.233], [8.625, 1.405, 6.019], [4.729, 5.445, 12.882], [2.862, 2.906, 7.059], [1.826, 6.92, 8.411], [10.411, 3.842, 5.969], [2.183, 6.464, 12.698], [6.499, 3.457, 7.292], [7.624, 4.631, 7.336], [4.256, 3.054, 6.137], [7.015, 5.874, 6.512], [8.949, 10.359, 5.596], [5.922, 8.241, 11.931], [7.37, 8.236, 5.47], [9.315, 1.953, 11.526], [3.783, 0.12, 7.166], [2.314, 4.187, 9.761], [3.461, 9.398, 6.134], [7.558, 8.118, 11.741], [7.291, 8.768, 8.677], [8.755, 1.414, 7.662], [8.404, 1.68, 12.786], [10.181, 1.663, 16.204], [7.621, 3.868, 10.216], [8.795, 2.586, 16.224], [3.13, 5.167, 12.618], [2.096, 7.242, 5.265], [6.136, 8.044, 7.786], [7.091, 1.838, 5.532], [5.134, 2.86, 12.61], [9.135, 4.276, 6.882], [0.604, 6.722, 5.753], [6.324, 7.329, 6.323], [3.176, 3.6, 8.517], [3.034, 1.776, 11.382], [0.389, 1.64, 11.926], [7.099, 2.443, 9.597], [7.843, 4.937, 8.9], [9.776, 2.42, 5.387], [7.694, 8.09, 10.079], [1.727, 8.268, 9.3], [1.421, 3.504, 6.552], [3.222, 7.095, 7.588], [9.063, 3.487, 10.913], [3.409, 7.758, 6.11], [8.639, 8.682, 7.717], [5.884, 4.279, 12.817], [4.869, 7.239, 5.601], [3.484, 9.087, 11.142], [10.0, 7.893, 5.488], [8.78, 8.806, 6.069], [1.611, 0.213, 10.009], [7.026, 10.352, 8.924], [8.36, 6.79, 12.196], [4.19, 1.61, 12.468], [6.689, 4.482, 11.379], [1.232, 2.979, 9.942], [5.224, 0.85, 6.941], [3.758, 9.966, 8.627], [9.869, 6.641, 15.252], [3.102, 4.486, 11.119], [0.204, 5.249, 5.132], [0.657, 6.54, 7.37], [2.687, 9.511, 9.781], [5.748, 2.313, 6.42], [9.082, 0.948, 10.246], [3.425, 1.31, 13.909], [8.385, 9.152, 15.51], [7.918, 2.44, 23.863], [9.983, 0.707, 14.883], [9.917, 8.213, 16.357], [4.651, 0.228, 15.18], [2.448, 9.052, 17.674], [3.583, 4.452, 19.204], [6.552, 0.814, 14.966], [2.668, 5.945, 23.856], [10.154, 7.595, 19.694], [10.359, 2.443, 23.805], [2.893, 4.914, 16.545], [7.92, 5.939, 23.858], [2.661, 9.444, 23.86], [10.313, 7.696, 21.849], [9.064, 7.692, 23.435], [9.145, 5.777, 19.753], [6.477, 9.44, 22.335], [1.039, 2.456, 20.234], [9.065, 0.689, 23.437], [9.033, 10.01, 19.627], [7.59, 4.187, 22.046], [0.889, 7.503, 17.982], [6.337, 9.72, 20.125], [3.811, 0.692, 23.435], [5.063, 0.69, 21.851], [7.592, 0.688, 22.049], [2.848, 3.279, 15.492], [5.064, 7.69, 21.848], [3.811, 7.693, 23.432], [3.814, 4.192, 23.437], [0.222, 0.641, 19.554], [8.858, 7.842, 18.03], [10.354, 0.778, 17.537], [1.228, 5.945, 22.329], [7.504, 0.802, 19.581], [6.256, 5.863, 20.175], [6.478, 5.939, 22.334], [7.591, 7.692, 22.047], [5.063, 4.191, 21.852], [10.315, 0.692, 21.85], [0.64, 4.351, 18.163], [10.36, 5.944, 23.802], [2.166, 5.683, 18.411], [6.285, 4.057, 17.697], [1.167, 6.057, 20.181], [2.341, 7.696, 22.041], [2.342, 0.695, 22.044], [0.964, 9.266, 20.141], [6.476, 2.438, 22.335], [5.478, 4.179, 19.686], [1.225, 9.445, 22.33], [6.322, 2.431, 20.23], [8.236, 0.098, 14.074], [10.355, 9.445, 23.805], [1.228, 2.444, 22.332], [2.666, 2.444, 23.861], [9.044, 2.25, 19.593], [2.302, 0.316, 18.615], [6.829, 1.119, 17.709], [6.649, 4.17, 14.243], [5.102, 9.44, 23.803], [9.064, 4.189, 23.433], [5.108, 2.44, 23.809], [5.11, 5.944, 23.808], [7.913, 9.441, 23.868], [2.342, 4.194, 22.046], [1.318, 9.076, 15.979], [10.056, 3.985, 19.796], [10.314, 4.19, 21.847], [6.72, 2.559, 16.394], [9.601, 6.223, 10.153], [4.116, 9.672, 16.695], [4.576, 2.236, 16.046], [10.493, 6.644, 12.722], [2.922, 2.416, 18.759], [6.918, 9.068, 17.529], [5.147, 0.346, 12.095], [7.555, 6.005, 18.088], [1.442, 0.213, 14.0], [5.188, 7.898, 19.478], [4.109, 0.079, 19.895], [3.467, 7.349, 18.184], [4.993, 5.975, 16.956], [8.083, 5.692, 14.569], [2.142, 7.874, 14.341], [2.673, 4.05, 13.712], [9.817, 4.76, 16.456], [1.076, 2.493, 15.899]]}, "structure_after_r2SCAN": {"cell_angstrom": [10.5, 10.5, 29.0], "elements": "Si Si O O O O Si Si O Si Si Si O O Si O O O O O Si Si Si O Si Si O O Si Si O Si O O O O O Si Si O O O O O O O O O O O Si O Si O O O Si O O O Si O O O O O O O O Si Si O O O O O Hf Hf Hf O O O Hf O O O O O Hf O Hf O Hf O O O O Hf O O Hf O Hf Hf Hf O O Hf Hf O Hf O O O O O Hf O O O O O Hf Hf Hf O Hf O Hf O O O O O O Hf O O O O O Hf O Hf Ag O O Ag Ag Ag O Ag Ag Ag Ag O Ag Ag Ag O Ag O", "tags": "111011101000100000101010100111110001000011100110010010100101111001100101112111111212122221212121122212221112112222121112212121122211112222221121111111111111111111", "positions_angstrom": [[1.582, 1.655, 10.751], [7.997, 1.146, 9.083], [1.66, 5.65, 9.404], [2.651, 1.291, 7.128], [4.311, 9.135, 13.724], [8.097, 9.414, 12.251], [4.682, 9.188, 12.148], [8.625, 1.405, 6.019], [4.782, 5.315, 12.939], [2.862, 2.906, 7.059], [1.826, 6.92, 8.411], [10.411, 3.842, 5.969], [2.286, 6.405, 12.614], [6.499, 3.457, 7.292], [7.624, 4.631, 7.336], [4.256, 3.054, 6.137], [7.015, 5.874, 6.512], [8.949, 10.359, 5.596], [5.864, 8.129, 11.828], [7.37, 8.236, 5.47], [9.371, 1.983, 11.469], [3.783, 0.12, 7.166], [2.348, 4.214, 9.751], [3.461, 9.398, 6.134], [7.502, 8.045, 11.663], [7.291, 8.768, 8.677], [8.755, 1.414, 7.662], [8.391, 1.731, 12.672], [10.221, 1.462, 15.784], [7.651, 3.858, 10.196], [8.858, 2.402, 15.74], [3.204, 5.097, 12.527], [2.096, 7.242, 5.265], [6.136, 8.044, 7.786], [7.091, 1.838, 5.532], [5.204, 2.743, 12.498], [9.135, 4.276, 6.882], [0.604, 6.722, 5.753], [6.324, 7.329, 6.323], [3.176, 3.6, 8.517], [3.101, 1.792, 11.235], [0.43, 1.669, 11.892], [7.119, 2.435, 9.587], [7.843, 4.937, 8.9], [9.776, 2.42, 5.387], [7.678, 7.983, 10.012], [1.678, 8.297, 9.236], [1.421, 3.504, 6.552], [3.222, 7.095, 7.588], [9.119, 3.511, 10.84], [3.409, 7.758, 6.11], [8.639, 8.682, 7.717], [5.926, 4.152, 12.776], [4.869, 7.239, 5.601], [3.411, 9.016, 11.1], [10.0, 7.893, 5.488], [8.78, 8.806, 6.069], [1.592, 0.232, 9.974], [7.026, 10.352, 8.924], [8.32, 6.77, 12.206], [4.22, 1.52, 12.344], [6.724, 4.459, 11.364], [1.246, 3.036, 9.953], [5.224, 0.85, 6.941], [3.758, 9.966, 8.627], [9.914, 6.675, 14.911], [3.293, 4.541, 10.985], [0.204, 5.249, 5.132], [0.657, 6.54, 7.37], [2.651, 9.515, 9.752], [5.748, 2.313, 6.42], [9.146, 0.962, 10.196], [3.414, 1.199, 13.742], [8.237, 9.054, 15.198], [8.032, 2.338, 23.368], [10.052, 0.422, 14.513], [9.908, 8.257, 16.021], [4.641, 0.186, 15.111], [2.354, 8.96, 17.571], [3.693, 4.416, 18.7], [6.484, 0.778, 14.625], [2.782, 5.842, 23.362], [10.094, 7.5, 19.236], [10.474, 2.34, 23.311], [2.938, 4.937, 16.069], [8.034, 5.836, 23.363], [2.776, 9.341, 23.366], [10.428, 7.593, 21.354], [9.179, 7.59, 22.941], [9.193, 5.663, 19.217], [6.592, 9.337, 21.841], [1.123, 2.395, 19.756], [9.18, 0.587, 22.943], [9.178, 9.836, 19.258], [7.705, 4.084, 21.552], [0.814, 7.338, 17.551], [6.445, 9.596, 19.639], [3.926, 0.589, 22.941], [5.178, 0.588, 21.356], [7.707, 0.585, 21.555], [2.843, 3.184, 15.231], [5.179, 7.587, 21.354], [3.926, 7.59, 22.938], [3.928, 4.09, 22.943], [0.303, 0.584, 19.104], [8.779, 7.797, 17.612], [10.321, 0.531, 17.094], [1.343, 5.842, 21.835], [7.606, 0.649, 19.096], [6.367, 5.758, 19.685], [6.592, 5.836, 21.84], [7.706, 7.589, 21.553], [5.178, 4.088, 21.358], [10.43, 0.589, 21.355], [0.702, 4.216, 17.657], [10.475, 5.842, 23.308], [2.191, 5.596, 17.972], [6.437, 4.015, 17.284], [1.202, 5.894, 19.719], [2.456, 7.593, 21.547], [2.457, 0.592, 21.55], [1.164, 9.106, 19.473], [6.591, 2.335, 21.841], [5.577, 4.081, 19.224], [1.34, 9.342, 21.836], [6.455, 2.318, 19.737], [8.186, 0.05, 13.839], [10.47, 9.342, 23.311], [1.343, 2.341, 21.838], [2.781, 2.341, 23.367], [9.167, 2.113, 19.087], [2.326, 0.403, 18.197], [6.886, 1.012, 17.265], [6.713, 4.006, 14.185], [5.217, 9.337, 23.309], [9.179, 4.086, 22.939], [5.223, 2.337, 23.315], [5.225, 5.841, 23.314], [8.028, 9.338, 23.374], [2.457, 4.091, 21.552], [1.384, 9.031, 15.769], [10.136, 3.886, 19.314], [10.429, 4.087, 21.353], [6.789, 2.53, 15.982], [9.59, 6.238, 10.151], [4.172, 9.592, 16.623], [4.583, 2.208, 15.8], [10.561, 6.614, 12.661], [3.03, 2.417, 18.317], [6.601, 8.817, 16.852], [5.136, 0.247, 11.902], [7.622, 5.926, 17.475], [1.551, -0.176, 13.688], [5.251, 7.79, 19.04], [4.27, 0.098, 19.348], [3.431, 7.265, 17.88], [5.045, 6.173, 16.435], [7.865, 5.872, 14.498], [2.242, 7.638, 14.362], [2.635, 3.879, 13.42], [9.924, 4.654, 15.91], [1.089, 2.323, 15.525]]}, "run_times": ["melt and quench of 2 cells with the learned potential PET-MAD, 64 runs (162 atoms): 2,714 to 6,648 s each on 4 vCPUs (AMD EPYC, Intel Xeon).", "r²SCAN relaxation, 126 runs (162 atoms): 126 to 1,139 s each on 16 vCPUs (AMD EPYC, Intel Xeon).", "HSE06 single point, 3 runs (162 atoms): 479 to 527 s each on 16 vCPUs (AMD EPYC)."]}